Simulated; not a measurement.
{"formula": "Mg10FeO11", "space_group": "P-1", "property": "band gap and magnetic moments under pressure", "method": {"name": "r²SCAN+U (U = 2.5 eV on Fe), from cells of slightly less and more volume with the shape and atoms relaxed, at 0 K", "program": "dft", "known_error": "In our tests of r²SCAN on nine mostly stiff crystals without moments, the gap's dE/d ln V was on average 1.0 eV from the measured one and its dE/dP 7 meV per GPa, though a soft crystal's error per GPa can be many times that, and those tests say nothing of a magnet's slopes."}, "notes": ["The remaining notes are on the crystal's structure and ground state.", "In our tests on oxides, the gap in r²SCAN with a U missed measured ones by 0.5 eV on average, and was about as often too wide as too narrow.", "r²SCAN+U can choose the wrong magnetic order, or give one to a crystal that really has none."], "caution": "Some of these results are doubtful; see the notes after them.", "values": {"gap_slope_with_pressure_meV_per_GPa": null, "gap_slope_with_log_volume_eV": null, "least_direct_gap_slope_with_log_volume_eV": null, "log_moment_slope_with_log_volume": 0.0, "hydrostatic_bulk_modulus_GPa": 168}, "structure": {"cell": {"a": 5.175, "b": 6.688, "c": 6.64, "alpha": 107.59, "beta": 104.72, "gamma": 97.42}, "sites": [["Mg", "2i", 0.0914, 0.8166, 0.3627], ["Mg", "2i", 0.1795, 0.6337, 0.7274], ["Mg", "2i", 0.2732, 0.4517, 0.0903], ["Mg", "2i", 0.3663, 0.2734, 0.4557], ["Mg", "2i", 0.4576, 0.0916, 0.8194], ["Fe", "1a", 0, 0, 0], ["O", "1f", 0.5, 0, 0.5], ["O", "2i", 0.0439, 0.9091, 0.6811], ["O", "2i", 0.1398, 0.7204, 0.0474], ["O", "2i", 0.2268, 0.544, 0.4089], ["O", "2i", 0.3167, 0.3613, 0.7717], ["O", "2i", 0.4219, 0.1867, 0.1406]], "relaxed_in": "r²SCAN+U (U = 2.5 eV on Fe)", "starting_structure": "a calculated one from the Alexandria database"}, "ground_state": {"method": "r²SCAN+U", "program": "dft", "energy_above_hull_meV_per_atom": 6, "band_gap_eV": 3.28, "magnetic_order": "ferromagnetic", "kind_of_order_is_decided_in_this_method": false}, "notes_on_the_results": {"notes": ["With 2% less and more volume (steps of 0.02 in ln V), and the shape and atoms relaxed, in the same magnetic order, the pressure changes by +3.49 and −3.22 GPa, which is a bulk modulus of 168 GPa. Each 1% of volume changes a by 0.33%, b by 0.34% and c by 0.32%, and the angles too.", "The r²SCAN+U gap changes by −26 meV when squeezed and by −34 meV when stretched. Those make no single slope, as the bottom of the conduction bands moves to another k-point when stretched. The squeezed side alone gives a dE/d ln V of 1.28 eV and the stretched side −1.72, and neither counts as a result.", "The least direct gap is given no slope, since the cell folds the bands of a smaller one.", "The integral of the spin density's size, which is 0.19 μB per atom, changes by +0.01% when squeezed and by −0.01% when stretched, so d ln m/d ln V is 0.00. The net moment doesn't change.", "The remaining notes are on the crystal's structure and ground state.", "The lowest calculated mixture of competing phases rests on the fitted energy of Fe, with which that metal's compounds are usually off by 0.1 eV for each of its atoms, and seldom by over 0.3. Alloys and other metal-rich compounds of Fe are left out in r²SCAN+U, and one of them might lower the mixture.", "The magnetic order is undecided, since the lowest states are too close to rank with confidence."]}, "run_times": {"this_property": ["r²SCAN+U relaxation in a fixed cell, 9 runs (22 atoms, 200 k-points, spin-polarised): from 46 s (1 step) to 2.0 min (4 steps) on 16 vCPUs (AMD EPYC), summing to 13 min.", "r²SCAN+U single point with band energies, 3 runs (22 atoms, 200 k-points, bands at 79 k-points, spin-polarised): 27 to 44 s each on 16 vCPUs (AMD EPYC), summing to 1.9 min.", "Together these used 4.0 vCPU-hours."]}}